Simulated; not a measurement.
{"formula": "AgSO4", "space_group": "Pnma", "property": "electric field gradients and quadrupole couplings", "method": {"name": "r²SCAN", "program": "dft", "known_error": "In our tests on 74 crystals, none a known magnet or with a U, 83 quadrupole couplings lay typically 10% from the measured ones, but small ones can be far off, and in four salts with nearly degenerate d orbitals Fe's Mössbauer splittings were mostly 1.6 to 3 times too large."}, "notes": ["The gradients are for atoms at rest. Vzz is the tensor's principal value of largest size. A coupling is the size of eQVzz/h, for the isotope's tabulated quadrupole moment Q (Stone, IAEA, INDC(NDS)-0833, 2021). A site's number counts its element's sites in the structure's order.", "The gradients are those of the magnetic state, whose order, uneven filling of the orbitals or slight distortion can give a site a gradient or an asymmetry that the structure's symmetry forbids. Where it makes a site's atoms differ, the largest is given. An NQR line leaves out the hyperfine field of that order, which would split it.", "The remaining notes are on the crystal's structure and ground state.", "r²SCAN can choose the wrong magnetic order, or give one to a crystal that really has none."], "caution": "Some of these results are doubtful; see the notes after them.", "structure": {"cell": {"a": 8.721, "b": 7.282, "c": 5.097}, "sites": [["Ag", "4a", 0, 0, 0], ["S", "4c", 0.189, 0.25, 0.461], ["O", "4c", 0.142, 0.25, 0.7343], ["O", "4c", 0.3654, 0.25, 0.4435], ["O", "8d", 0.1411, 0.0796, 0.3286]], "relaxed_in": "r²SCAN", "starting_structure": "a guess, made by putting other elements into another crystal's structure, and relaxing or resizing it with learned potentials"}, "values": {"sites": {"Ag": {"Vzz_1e21_V_per_m2": -12.8, "asymmetry": 0.31}, "S": {"Vzz_1e21_V_per_m2": -2.78, "asymmetry": 0.94, "isotope": "33S", "quadrupole_coupling_size_MHz": 4.66, "highest_NQR_line_MHz": 2.65}, "O1": {"Vzz_1e21_V_per_m2": 12.6, "asymmetry": 0.23, "Vzz_axis": "towards a neighbouring S", "isotope": "17O", "quadrupole_coupling_size_MHz": 7.83, "highest_NQR_line_MHz": 2.32}, "O2": {"Vzz_1e21_V_per_m2": -14.2, "asymmetry": 0.73, "Vzz_axis": "along c", "isotope": "17O", "quadrupole_coupling_size_MHz": 8.77, "highest_NQR_line_MHz": 2.43}, "O3": {"Vzz_1e21_V_per_m2": 13.9, "asymmetry": 0.44, "Vzz_axis": "towards a neighbouring S", "isotope": "17O", "quadrupole_coupling_size_MHz": 8.57, "highest_NQR_line_MHz": 2.48}}}, "ground_state": {"method": "r²SCAN", "program": "dft", "energy_above_hull_meV_per_atom": 0, "magnetic_order": "antiferromagnetic"}, "notes_on_the_results": {"notes": ["By Löwdin's projections, O1's p orbital along the axis of Vzz holds 1.47 electrons, and the two across it 1.76 each on average; O2's p orbital along the axis of Vzz holds 1.87 electrons, and the two across it 1.55 each on average; O3's p orbital along the axis of Vzz holds 1.45 electrons, and the two across it 1.77 each on average. These counts move charge from anions to cations, so they compare only between sites with like neighbours, and to about 0.03 electron. In our tests such counts followed large changes of a gradient, but not always those of about 10%.", "Where the asymmetry is near 1, Vzz's sign and axis say little.", "The remaining notes are on the crystal's structure and ground state.", "Without a U, the gap in r²SCAN of a compound with moments on an open d shell can be several times too narrow."]}, "run_times": {"this_property": ["r²SCAN single point with electric field gradients (24 atoms, 120 k-points, spin-polarised): 42 s on 16 vCPUs (AMD EPYC).", "r²SCAN single point (24 atoms, 120 k-points, spin-polarised): 40 s on 16 vCPUs (AMD EPYC).", "Together these used 22 vCPU-minutes."]}}